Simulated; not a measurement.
{"formula": "SrCu2AgSb2", "space_group": "P-3m1", "property": "plasma frequency and Fermi velocity", "method": {"name": "r²SCAN", "program": "The DFT code and BoltzTraP2 26.3.1", "known_error": "In our tests on 28 metals, its plasma frequencies missed the measured ones by 13% in the median and were mostly too high, most of all in the magnets Fe and FeSn, at 1.7 and 2.6 times the measured."}, "notes": ["BoltzTraP2 interpolated the bands from 202 irreducible k-points. The sums over the Fermi surface are at 300 K, without spin–orbit coupling. The plasma frequency is Drude's, unscreened. All electrons are taken to have one mean free path λ, which isn't calculated. Correlations that make electrons heavier are left out."], "structure": {"cell": {"a": 4.413, "c": 7.882}, "sites": [["Sr", "1a", 0, 0, 0], ["Cu", "2d", "1/3", "2/3", 0.3684], ["Ag", "1b", 0, 0, 0.5], ["Sb", "2d", "1/3", "2/3", 0.728]], "relaxed_in": "r²SCAN", "starting_structure": "a calculated one from the Open Quantum Materials Database"}, "values": {"plasma_frequency_eV": 3.37, "rms_fermi_velocity_1e5_m_per_s": 4.49, "resistivity_times_mean_free_path_1e-16_ohm_m2": 20.7, "lowest_plasma_frequency_eV": 2.21, "highest_plasma_frequency_eV": 3.82, "resistivity_times_mean_free_path_along_best_axis_1e-16_ohm_m2": 16.3, "resistivity_times_mean_free_path_along_worst_axis_1e-16_ohm_m2": 44.0}, "ground_state": {"method": "r²SCAN", "program": "dft", "energy_above_hull_meV_per_atom": 87, "magnetic_order": "none"}, "notes_on_the_results": {"notes": ["The plasma frequency is 3.82 eV in the ab plane and 2.21 along c, with a root mean square of 3.37. On their own k-mesh, these sums have 0.48 states per eV and atom at the Fermi level.", "The resistivity times λ is 16.3 × 10⁻¹⁶ Ω m² in the ab plane and 44.0 along c, with a harmonic mean of 20.7."]}, "run_times": {"this_property": ["r²SCAN single point with band energies, 2 runs (6 atoms, 375 k-points): 14 s (bands at 76 k-points) and 21 s (bands at 202 k-points) on 4 vCPUs (AMD EPYC).", "r²SCAN single point with band energies (6 atoms, 375 k-points, bands at 320 k-points): 9 s on 16 vCPUs (AMD EPYC).", "BoltzTraP2, band interpolation and Boltzmann transport, 2 runs (6 atoms, 5 bands): 4 s (76 irreducible k-points) and 4 s (202 irreducible k-points) on 4 vCPUs (AMD EPYC).", "Together these used 5.3 vCPU-minutes."]}}